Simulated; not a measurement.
{"film": "amorphous In–Ga–Zn oxide (In:Ga:Zn = 1:3:2)", "defect": "one added H", "method": "Plane-wave PAW DFT in VASP 6.6.1, with the potentials In_d, Ga_d_GW, Zn, O and H, at 450 eV, in a periodic amorphous cell of about 72 metal atoms, made self-consistent at the one k-point (¼, ¼, ¼). Each run begins with a rough one in PBEsol, which in a charged cell gives a BRMIX warning, as it starts from neutral atoms. Every run is a single point at a structure that r²SCAN relaxed in our DFT code, in a cell that a learned potential had quenched. A defect's structure is a minimum from a search about one site. It needn't be the lowest there, nor its charge the stable one. The cell has one defect for about 100 O, and a uniform background cancels any charge. Its O are matched to the perfect film's by the least movement, which also names any vacant site, and a distance from the defect is from the nearest of that site and its H. r²SCAN and LAK are meta-GGAs, and HSE06 is a screened hybrid. A hyperfine coupling, as ESR or ENDOR sees it, is between the cell's one unpaired electron and a nucleus, with the atoms at rest, scalar relativity and no spin–orbit coupling. It has an isotropic (Fermi contact) part and a dipolar one, and its principal values include both. The core's polarisation is included for O, and left out for the metals. The nuclear g-factors are 5.586 for ¹H, −0.758 for ¹⁷O, 1.231 for ¹¹⁵In, 1.344 for ⁶⁹Ga and 0.350 for ⁶⁷Zn, from PySCF's table. An atom's spin is that within its own sphere, so the atoms' spins add up to less than one, and H's small sphere holds only about 37% of a neutral H atom's. The spread is the share of the atoms over which the spin lies, by the participation ratio of their spins' sizes. The pattern's standard deviation is that in field of all the ESR lines together, resolved splittings included, from the couplings of all the cell's In, Ga and H, taken as those isotopes, over all directions, at a g of 2 and in a much greater field. It isn't one line's width, and where one nucleus gives most of it, ESR may see separate lines. In, Ga and Zn count as bonded to O within 2.65, 2.35 and 2.5 Å, and to H within 2.45, 2.2 and 2.25, and H to O within 1.3.", "film's_making": "The film is modelled by 8 cubic, periodic and stoichiometric cells of 168 atoms, with no surface and no hydrogen of their own. A learned potential cooled each from a melt, at 10 K/ps from 1,900 to 700 K, at no pressure. r²SCAN relaxed the cells to zero pressure, though a cube keeps a shear stress of about 1 GPa, and aged them: it put a vacancy (neutral, and +2) or a proton at each O, or a hydride beside each metal atom, relaxed, undid that and relaxed again, and kept any form that was over 0.04 eV lower with no O–O or metal–metal bond. A wider search can still find lower ones. A sputtered or ALD film isn't made so, and its structure may differ.", "known_errors": "Such a form is almost never the stable one, and many sites have none. Of about 2,100, 99% lay over the mean of the two neighbouring charges in HSE06, and a neutral H atom by 1.7 to 3.2 eV. In eight small radicals in r²SCAN, each element's largest principal values were on average within 3% of those of PySCF with all electrons. In another, whose spin lies in a p orbital of O, r²SCAN's isotropic part there was 50% too large, and HSE06's 4%. At a Zn with spin in its d shell, the core's term that is left out can exceed the isotropic coupling. In six defects' cells in r²SCAN, four k-points moved the largest isotropic coupling by at most 3%, though in three the gap closed, so a larger cell, which wasn't tried, might not hold the electron so. LAK's and HSE06's values are at r²SCAN's structure, and would differ at their own. No second code has repeated a film.", "lab_check": "Against the largest principal values at ten nuclei, of interstitial Zn in ZnSe, H in CaF₂, muonium in MgO and the radicals ZnH, GaO and InO, HSE06's median miss was 5%, with eight within 30%, which passes our bars of 15% and three quarters. r²SCAN's was 5%, and LAK's 6%. But the only Ga and In among them, in GaO and InO, were 46 and 68% too small in HSE06, 30 and 44% in r²SCAN, and 10 and 12% in LAK. We found no measured coupling of a vacancy, or in a film.", "series": "Hyperfine couplings: added H atoms in amorphous In–Ga–Zn oxide (In:Ga:Zn = 1:3:2)", "cell": {"name": "cell 3, site 156", "atoms_with_no_defect": "In12 Ga36 Zn24 O96", "side_Å": 12.78, "film's_density_g/cm³": 5.48}, "charge": "0", "hydrogen_is": "H on metal", "electrons": "one fewer than O²⁻, OH⁻, H⁻ and H₂ need, as with a neutral H atom or a hole on O", "energy_over_the_mean_of_the_two_neighbouring_charges'_forms_(at_−1,_the_one_that_was_searched_as_H⁻_on_metal)_in_HSE06_in_dft,_which_is_positive_if_this_form_is_never_the_stable_one_eV": 2.14, "spin's_spread": {"r²SCAN": 0.028, "LAK": 0.029, "HSE06": 0.024}, "atom_with_the_most_spin_in_its_sphere": {"r²SCAN": "H 168", "LAK": "H 168", "HSE06": "H 168"}, "nuclei,_which_are_any_H_and_the_atoms_with_the_most_spin_or_contact_density": [{"nucleus": "¹H of atom 168", "neighbours_(and_how_many_O_each_metal_has)": "Zn at 1.77 Å (4 O); nearest O at 2.46 and 2.54 Å", "spin_in_s,_p_and_d": {"r²SCAN": "0.282 0.001 0.000", "LAK": "0.284 0.000 0.000", "HSE06": "0.303 0.000 0.000"}, "isotropic_coupling_MHz": {"r²SCAN": 1084, "LAK": 1082, "HSE06": 1147}, "principal_values_MHz": {"r²SCAN": [1080, 1084, 1087], "LAK": [1079, 1082, 1086], "HSE06": [1143, 1147, 1150]}}, {"nucleus": "¹⁷O of atom 120", "neighbours_(and_how_many_O_each_metal_has)": "Ga at 1.79 Å (4 O), Zn at 1.88 Å (4 O), Zn at 1.97 Å (4 O)", "from_the_defect_Å": 2.54, "in_the_perfect_film": "Ga at 1.78 Å (4 O), Zn at 1.87 Å (4 O), Zn at 1.96 Å (4 O)", "moved_from_there_Å": 0.05, "spin_in_s,_p_and_d": {"r²SCAN": "0.003 0.097 0.000", "LAK": "0.004 0.103 0.000", "HSE06": "0.004 0.088 0.000"}, "isotropic_coupling_MHz": {"r²SCAN": -26.8, "HSE06": -24.3}, "principal_values_MHz": {"r²SCAN": [-7.6, -7.9, -64.9], "LAK": [-12.6, -12.8, -69.8], "HSE06": [-6.8, -7.1, -59.1]}}, {"nucleus": "⁶⁷Zn of atom 53", "neighbours": "O at 1.88, 2.02, 2.09 and 2.09 Å; H at 1.77 Å; nearest metal Ga at 2.88 Å", "from_the_defect_Å": 1.77, "in_the_perfect_film": "O at 1.87, 1.99, 2.06 and 2.06 Å; nearest metal Ga at 2.84 Å", "moved_from_there_Å": 0.1, "spin_in_s,_p_and_d": {"r²SCAN": "-0.011 0.012 0.073", "LAK": "-0.013 0.010 0.078", "HSE06": "-0.008 0.016 0.061"}, "isotropic_coupling_MHz": {"r²SCAN": -53.7, "LAK": -58.2, "HSE06": -42.6}, "principal_values_MHz": {"r²SCAN": [-32.7, -58.6, -69.9], "LAK": [-36.3, -63.0, -75.3], "HSE06": [-22.3, -48.3, -57.1]}}, {"nucleus": "¹⁷O of atom 116", "neighbours_(and_how_many_O_each_metal_has)": "Ga at 1.86 Å (5 O), Ga at 1.89 Å (4 O), Zn at 2.02 Å (4 O)", "from_the_defect_Å": 2.46, "in_the_perfect_film": "Ga at 1.86 Å (5 O), Ga at 1.89 Å (4 O), Zn at 1.99 Å (4 O)", "moved_from_there_Å": 0.05, "spin_in_s,_p_and_d": {"r²SCAN": "0.004 0.049 0.000", "LAK": "0.004 0.048 0.000", "HSE06": "0.004 0.046 0.000"}, "isotropic_coupling_MHz": {"r²SCAN": -30.2, "LAK": -31.5, "HSE06": -31.1}, "principal_values_MHz": {"r²SCAN": [-20.6, -20.6, -49.4], "LAK": [-22.4, -22.5, -49.5], "HSE06": [-21.8, -21.9, -49.5]}}, {"nucleus": "⁶⁷Zn of atom 62", "neighbours": "O at 1.95, 1.97, 1.99 and 2.10 Å; nearest metal Zn at 3.11 Å", "from_the_defect_Å": 4.13, "in_the_perfect_film": "O at 1.95, 1.96, 1.99 and 2.08 Å; nearest metal Zn at 3.13 Å", "moved_from_there_Å": 0.05, "spin_in_s,_p_and_d": {"r²SCAN": "0.000 0.001 0.005", "LAK": "0.000 0.001 0.006", "HSE06": "0.000 0.001 0.003"}, "isotropic_coupling_MHz": {"r²SCAN": -0.3, "LAK": -0.6, "HSE06": 0.1}, "principal_values_MHz": {"r²SCAN": [-0.5, 1.4, -1.7], "LAK": [-0.9, 1.1, -2.1], "HSE06": [-0.2, -0.8, 1.2]}}, {"nucleus": "⁶⁹Ga of atom 13", "neighbours": "O at 1.83, 1.85, 1.85 and 1.88 Å; nearest metal Ga at 2.81 Å", "from_the_defect_Å": 2.61, "in_the_perfect_film": "O at 1.83, 1.84, 1.86 and 1.88 Å; nearest metal Ga at 2.83 Å", "moved_from_there_Å": 0.03, "spin_in_s,_p_and_d": {"r²SCAN": "-0.001 -0.002 0.000", "LAK": "-0.001 -0.002 0.000", "HSE06": "-0.001 -0.002 0.000"}, "isotropic_coupling_MHz": {"r²SCAN": -24.0, "LAK": -24.6, "HSE06": -23.7}, "principal_values_MHz": {"r²SCAN": [-23.1, -23.9, -24.9], "LAK": [-23.6, -24.5, -25.6], "HSE06": [-22.7, -23.8, -24.6]}}, {"nucleus": "⁶⁹Ga of atom 32", "neighbours": "O at 1.79, 1.82, 1.85 and 1.89 Å; nearest metal Ga at 3.08 Å", "from_the_defect_Å": 3.15, "in_the_perfect_film": "O at 1.78, 1.82, 1.86 and 1.88 Å; nearest metal Ga at 3.07 Å", "moved_from_there_Å": 0.03, "spin_in_s,_p_and_d": {"r²SCAN": "-0.001 -0.001 0.002", "LAK": "-0.002 -0.002 0.002", "HSE06": "-0.001 -0.001 0.001"}, "isotropic_coupling_MHz": {"r²SCAN": -23.5, "LAK": -31.5, "HSE06": -20.1}, "principal_values_MHz": {"r²SCAN": [-21.8, -23.9, -24.9], "LAK": [-29.5, -32.2, -32.8], "HSE06": [-18.8, -20.3, -21.1]}}, {"nucleus": "⁶⁹Ga of atom 39", "neighbours": "O at 1.85, 1.88, 1.88 and 1.94 Å; nearest metal Ga at 2.89 Å", "from_the_defect_Å": 2.43, "in_the_perfect_film": "O at 1.84, 1.88, 1.88 and 1.94 Å; nearest metal Ga at 2.89 Å", "moved_from_there_Å": 0.09, "spin_in_s,_p_and_d": {"r²SCAN": "-0.002 -0.001 0.003", "LAK": "-0.002 -0.002 0.003", "HSE06": "-0.002 -0.001 0.003"}, "isotropic_coupling_MHz": {"r²SCAN": -39.9, "LAK": -42.5, "HSE06": -41.4}, "principal_values_MHz": {"r²SCAN": [-36.3, -41.4, -41.9], "LAK": [-38.9, -44.0, -44.6], "HSE06": [-37.5, -43.2, -43.6]}}], "ESR_pattern's_standard_deviation_mT": {"whole": {"r²SCAN": 19.5, "LAK": 19.5, "HSE06": 20.6}, "without_the_nucleus_that_adds_most": {"r²SCAN": 2.3, "LAK": 2.5, "HSE06": 2.2}}, "run_times": ["r²SCAN single point with spin, and hyperfine couplings, in VASP (169 atoms): 2,951 s on 16 vCPUs (AMD EPYC).", "LAK single point with spin, and hyperfine couplings, in VASP (169 atoms): 1,270 s on 16 vCPUs (Intel Xeon).", "HSE06 single point with spin, and hyperfine couplings, in VASP (169 atoms): 4,351 s on 32 vCPUs (AMD EPYC)."]}